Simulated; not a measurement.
{"formula": "AgAlS2", "space_group": "I-42d", "property": "point defect", "of": {"defect": "Mg on Al's site"}, "method": {"name": "HSE06 supercell at one k-point, with the atoms held where r²SCAN left them after a search in PBEsol, and corrected for its size", "program": "VASP 6.6.1, with our DFT code for the band gap and the permittivities, and pydefect 0.10.1 for the correction", "known_error": "Only two deep acceptors' levels were checked, which were 0.06 and 0.13 eV deeper than measured."}, "notes": ["Charges from +3 to −1 were calculated, in a supercell of 48 atoms whose images lie 10.4 Å apart. There, at one mean-value k-point, away from Γ, VASP relaxed 13 defect structures with PBEsol, and then, with r²SCAN, the best at each charge that the defect held. A relaxation stops, often at its first step in the second functional, once it is predicted to gain under 4 meV more in the first or 8 meV in the second, and that gain is counted. One that runs out of steps may have up to 50 meV left. The size correction (after Kumagai and Oba) uses a static permittivity of 7.5 to 7.7 by axis.", "Only the nearest neighbours are listed, so longer bonds may be left out.", "The remaining notes are on the crystal's structure and ground state.", "r²SCAN puts Cu's and Ag's filled d levels too high, so such a compound's gap is typically 0.6 to 1.1 eV too narrow, and can close."], "caution": "Some of these results are doubtful; see the notes after them.", "values": {"host_band_gap_eV": 3.15, "stable_charges": [0, -1], "transition_levels": [{"charges": "0/-1", "above_valence_band_eV": null, "below_conduction_band_eV": null}]}, "structure": {"cell": {"a": 5.732, "c": 10.34}, "sites": [["Ag", "4a", 0, 0, 0], ["Al", "4b", 0, 0, 0.5], ["S", "8d", 0.2953, 0.25, 0.125]], "relaxed_in": "r²SCAN", "starting_structure": "a measured one from the Crystallography Open Database"}, "ground_state": {"method": "r²SCAN", "program": "our DFT code", "energy_above_hull_meV_per_atom": 0, "magnetic_order": "none"}, "notes_on_the_results": {"notes": ["VASP then ran HSE06 on three of the defect's structures and on the perfect cell, with the atoms held. Those are the states that were stable in r²SCAN or might become so, and the hybrid hasn't tested any other charge. The valence-band top is the perfect cell's highest level, moved by r²SCAN's step from its k-point to the true top, and the gap of 3.2 eV is HSE06's by our DFT code.", "A carrier is widely spread in the hybrid. In so small a cell its exchange with itself and the size correction then make its level too deep, so that isn't settled. In our tests such acceptors came out 0.15 to 0.35 eV deeper than measured.", "As the Fermi level rises through the gap, the defect's charge goes from 0 to −1. (0/−1) isn't settled, and came out 0.46 eV above the valence-band top and 2.69 eV below the conduction-band bottom. No positive state was found to be stable in the gap (though +1 misses by under 0.01 eV).", "Counting from the valence-band top, the study from r²SCAN's energies, in the same gap, has (0/−1) at 0.30 eV.", "At a charge of −1, it has 4 S at 2.40 Å, where Al had 4 S at 2.26 Å. At a charge of 0, with one unpaired electron and 62% of the atoms' spin on five S and three Ag, it has 4 S at 2.41 Å, where Al had 4 S at 2.26 Å.", "At a charge of 0 a carrier has a wide orbital, which in so small a cell gains up to 0.13 eV too much by exchange with itself, so it may be bound that much less.", "HSE06 often makes so wide a gap too narrow, by a few tenths of an eV or, in the widest, by over 2 eV, so levels may lie further from one edge or both than is given, and one just inside the true gap may be missed."]}, "run_times": {"this_property": ["Our DFT code, r²SCAN single point (8 atoms, 75 k-points): 3 s on 4 vCPUs (AMD EPYC).", "Our DFT code, HSE06 single point with band energies (8 atoms, 75 k-points, bands at 2 k-points): 19 s on 16 vCPUs (AMD EPYC).", "Our DFT code, r²SCAN single point with band energies (8 atoms, 5×5×5 k-mesh, bands at 4 k-points): 4 s on 4 vCPUs (AMD EPYC).", "Our DFT code, r²SCAN DFPT Γ-point phonons, permittivity and Born charges with their ground state (8 atoms, 5×5×5 k-mesh, 5×5×5 k-mesh for the density and further k-points of its own for the field's response): 40 s on 16 vCPUs (Intel Xeon).", "pydefect, finite-size charge corrections, 23 runs: 2 to 3 s each on 4 vCPUs, summing to 47 s.", "Its runs, timed or not, include those on the perfect crystal, and the semilocal search for the defect's structures."]}}